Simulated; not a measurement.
{"formula": "Be2GeSiP4", "space_group": "I-4", "property": "point defect", "of": {"defect": "Ge vacancy"}, "method": {"name": "r²SCAN supercell at one k-point, searched from several starting structures in PBEsol, corrected for its size, and set against HSE06's band edges", "program": "VASP 6.6.1, with our DFT code for the band edges and the permittivity, and pydefect 0.10.1 for the correction", "known_error": "This sort of defect wasn't checked systematically, but donors' levels deeper than 0.1 eV were 0.4 eV from measured ones on average, and anion vacancies' 0.6 eV; formation energies were 0.5 eV off for Schottky and Frenkel pairs, nearly all in halides, and a like calculation of neutral oxygen vacancies was 0.8 eV off."}, "notes": ["Charges from +2 to −4 were calculated, in a supercell of 48 atoms whose images lie 9.6 Å apart. There, at one mean-value k-point, away from Γ, VASP relaxed 42 defect structures with PBEsol, and then, with r²SCAN, the best at each charge that the defect held. A relaxation stops, often at its first step in the second functional, once it is predicted to gain under 4 meV more in the first or 8 meV in the second, and that gain is counted. One that runs out of steps may have up to 50 meV left. The size correction (after Kumagai and Oba) uses a static permittivity of 10.2 to 10.6 by axis."], "caution": "Some of these results are doubtful; see the notes after them.", "values": {"host_band_gap_eV": 1.58, "stable_charges": [2, 1, 0], "further_charges_may_be_stable": true, "transition_levels": [{"charges": "+2/+1", "above_valence_band_eV": 0.27, "below_conduction_band_eV": 1.31}, {"charges": "+1/0", "above_valence_band_eV": 0.82, "below_conduction_band_eV": 0.76}], "formation_energy_with_fermi_level_at_valence_band_top_eV": {"+2": 1.72, "+1": 2.0, "0": 2.81, "-1": 4.89, "-2": 6.34, "-3": 8.23}, "formation_energy_with_fermi_level_in_mid_gap_eV": 2.79, "growth_for_these_energies": {"favours_the_defect": "most", "chemical_potentials_from_elements_at_0_K_eV": {"Ge": -0.16}, "in_equilibrium_with": ["solid BeGeP₂ from the Materials Project", "solid BeP₂ from the Materials Project"]}, "opposite_growth": {"chemical_potentials_from_elements_at_0_K_eV": {"Ge": 0.0}, "in_equilibrium_with": ["elemental Ge"], "adds_to_formation_energy_eV": 0.16}, "unpaired_electrons": {"+2": 0, "+1": 1, "0": 0}, "capture_of_a_carrier": {"charge_before": 0, "captures": "hole", "zero_phonon_line_eV": 0.82, "relaxation_energy_eV": 0.32, "mean_phonon_energy_meV": 33, "huang_rhys_factor": 9.6, "classical_barrier_to_nonradiative_capture_eV": 0.2, "emission_peak_if_radiative_eV": 0.5, "emission_width_at_300_K_eV": 0.32}}, "structure": {"cell": {"a": 5.152, "c": 10.293}, "sites": [["Be", "2a", 0, 0, 0], ["Be", "2c", 0, 0.5, 0.25], ["Ge", "2b", 0, 0, 0.5], ["Si", "2d", 0, 0.5, 0.75], ["P", "8g", 0.2306, 0.2437, 0.1274]], "relaxed_in": "r²SCAN", "starting_structure": "a calculated one from the Open Quantum Materials Database"}, "ground_state": {"method": "r²SCAN", "program": "our DFT code", "energy_above_hull_meV_per_atom": 0, "magnetic_order": "none"}, "notes_on_the_results": {"notes": ["Aligned by the mean electrostatic potential, HSE06's valence-band top lies 0.31 eV below r²SCAN's, and its conduction-band bottom 0.16 eV above r²SCAN's, whose gap is 1.11 eV with the supercell's settings. Unless it is said below, a deep level stays put while those edges move, so its depth changes by that edge's shift.", "No negative state was found to be stable in the gap (though the crossing (0/−2) lies only 0.19 eV inside the conduction band).", "At a charge of 0, one P atom nearby moves 2.3 Å, into the empty site, and then has 3 P at 2.24 Å. At a charge of +1, with one unpaired electron and 46% of the atoms' spin on one Si, one P atom nearby moves 2.2 Å, into the empty site, and then has 3 P at 2.24 Å. At a charge of +2, one P atom nearby moves 2.2 Å, into the empty site, and then has 3 P at 2.24 Å.", "At a charge of 0 the defect can capture a hole from the valence-band top, which frees 0.82 eV. The atoms then move, by 2.2 amu^½ Å in mass-weighted distance, and give 0.32 eV to phonons, so the emission peaks at 0.50 eV. Of that relaxation, 0.03 eV is the correction for the cell's size, mostly for the ions' polarisation beyond it. The motion and its forces are only those within the cell. By the forces that set off that motion, the phonons' mean energy is 33 meV, and so the Huang–Rhys factor is 9.6. That makes the band 0.24 eV wide at half its height in the cold, and 0.32 eV at 300 K. The two states' parabolas cross 0.20 eV up, which is the classical barrier to capture without light. Any error in HSE06's gap passes into these energies. Stiff modes rule the phonons' mean energy, so the Huang–Rhys factor is a lower bound. In our tests in GaN, this method's emission peaks were 0.15 to 0.9 eV too low.", "At a charge of −2 or above, the vacancy's holes can bond the anions around it in many ways. So further starting structures brought those anions together, or moved one towards the empty site. The most promising new structures, if any, were also relaxed in r²SCAN, and count where it finds them clearly lower. A still lower one isn't ruled out. That near the valence-band top, and at so high a charge, (+2/+1) may not lie in the gap at all, given the error of the correction for the cell's size.", "With the Fermi level at the conduction-band bottom, Si on Ge's site and a distant vacancy of Si together cost 0.6 eV less, so there this vacancy may turn into such a pair.", "With the Fermi level at the valence-band top, the formation energy is 10.65 eV at a charge of −4. By these runs that charge is never stable, and in a larger cell the defect may not keep it.", "The size correction reaches 2.5 eV, so the energy at a charge of −3 is less sure. The level (+2/+1) lies inside r²SCAN's own valence band, and would leave the gap if it moved with that edge to HSE06's. At a charge of 0, +1 and +2 it has in effect become P on Ge's site beside a vacancy of P. No barrier to that change was calculated, so a plain vacancy may persist, with other levels. Only the nearest neighbours are listed, so longer bonds may be left out.", "The remaining notes are on the crystal's structure and ground state.", "At its size, the gap in r²SCAN is typically 20 to 40% too narrow, by our tests, and can be under half the real one."]}, "run_times": {"this_property": ["Our DFT code, r²SCAN single point (8 atoms, 75 k-points): 7 s on 4 vCPUs (AMD EPYC).", "Our DFT code, HSE06 single point with band energies (8 atoms, 128 k-points, bands at 2 k-points): 36 s on 16 vCPUs (AMD EPYC).", "Our DFT code, r²SCAN single point with band energies (8 atoms, 128 k-points, bands at 4 k-points): 7 s on 4 vCPUs (AMD EPYC).", "Our DFT code, r²SCAN DFPT Γ-point phonons, permittivity and Born charges with their ground state (8 atoms, 128 k-points, 432-point k-mesh for the density and further k-points of its own for the field's response): 24 s on 16 vCPUs (AMD EPYC).", "pydefect, finite-size charge corrections, 42 runs: 2 to 3 s each on 4 vCPUs, summing to 1.7 min.", "Its runs, timed or not, include those on the perfect crystal, and any on an element, but not those behind its hull of competing phases."]}}